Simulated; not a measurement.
{"material": "rutile TiO₂ with 2 La for Ti and 1 O vacancy in 12 formula units, in the lowest arrangement found, stress-free", "wanted": "its permittivity, soft modes and gap, as a capacitor's dielectric", "series": ["rutile TiO₂ with 2 M for Ti and 1 O vacancy in 12 formula units, in the lowest arrangement found, stress-free: M changes", "rutile TiO₂ with n times 2 La for Ti and 1 O vacancy, in the lowest arrangement found, stress-free: the share changes"], "method": "Plane-wave PAW DFT in VASP 6.6.1 (a patched build, r10 and r13), at 0 K and without spin, in a neutral periodic cell, Ti₁₀La₂O₂₃. It has a cutoff of 600 eV, mostly the GW potentials, a correction for Pulay stress, and 8 k-points, moved a quarter of a step off Γ. The learned potential PET-MAD relaxed all 38 distinct arrangements of the added and missing atoms. It then searched for distortions from 212 shaken starts, and PBEsol relaxed its lowest 3 minima and went on from the lowest. The arrangements had two searches, of which the second and longer favoured symmetric ones, and replaced the first only if PBEsol put it 3 meV per formula unit lower. Each functional relaxed the atoms and the lattice itself, and went on downhill wherever a vibration at Γ was unstable, alone or with a strain, whose stiffness was taken from the learned potential. So only distortions with this cell's period were tried. Force constants are by central differences: along all 102 directions in PBEsol, and along the soft and polar ones (18 in r²SCAN+rVV10 and 20 in the LDA) in the others, with PBEsol's between the rest. Optical permittivities and Born charges are by perturbation theory, which VASP doesn't have for meta-GGAs. So each permittivity that is labelled r²SCAN+rVV10 has that functional's structure and forces, but PBEsol's optical part and Born charges on that structure. For fields of 1 MV/cm, the atoms are relaxed at fixed strain under the field's forces on their zero-field Born charges, with the symmetry that the field leaves. Gaps are on a finer mesh through Γ. A hybrid's is for the r²SCAN+rVV10 structure, as PBEsol's gap there plus the hybrid's change from it on a coarse mesh. The dielectric-dependent hybrid is PBE0 with its share of exact exchange set to 1 over PBEsol's mean optical permittivity there.", "definitions": "Permittivities are relative and at fixed strain, for one domain with classical ions at 0 K, and have no part from moving walls, hopping defects or carriers. a, b and c are the conventional axes of the ideal rutile structure, as this cell deforms them. Where it shears them, values along a, b and c are along the three perpendicular directions that lie nearest to them. A mean is a third of the trace. A numerical range is for every force constant being 0.1 eV/Å² stiffer or softer, and a permittivity is given as over a value where a direction that carries a dipole is too flat to resolve. The permittivity between two fields is the change in electric displacement over the change in field, each applied to the relaxed cell. An axis's soft mode is the lowest transverse vibration that gives at least a tenth of the ions' permittivity along it, or else the one that gives most. Where several give about a tenth, a slight change in the forces can change which that is. A negative frequency is an imaginary one. A polar distortion is one that allows a polarisation which the ions on their ideal sites wouldn't, and may be only a dopant's off-centring. Shifts are from the nearest ideal sites, less the anions' mean shift. Their polarisation has no part from the electrons, and includes that of the atoms that move around a dopant or vacancy, which isn't ferroelectricity. Space groups hold within 0.012 Å, and coordinations are Hoppe's effective ones. A cell's framework is the bonds of the cations on Ti's sites, up to 1.3 times each one's mean length. The cell counts as its phase while it keeps most of the ideal framework's bonds, gains few others, and keeps roughly its shape, so it may be tilted, distorted, or rebuilt around a dopant.", "known_errors": ["Against measurements, where the first method is judged by marks that were set beforehand. In these checks alone, a cell with any polar distortion counts as having a 1/ε of 0, since none of the measured crystals is ferroelectric.", "1/ε of rutile, anatase, SnO₂ and GeO₂ at room temperature, in r²SCAN+rVV10, PBEsol and the LDA: 7 values are off by a mean 27%, 31% and 21%, or with signs −23%, −31% and −19% (mark 20%). That misses.", "1/ε of rutile, titanates and BaZrO₃ under 50 K, in r²SCAN+rVV10, PBEsol and the LDA: 6 values are off by a mean 32%, 49% and 31%, or with signs −27%, −49% and −2.7% (mark 20%). That misses.", "1/ε between undoped oxides or their axes, in r²SCAN+rVV10, PBEsol and the LDA: 20 changes are off by 23%, 24% and 26% of their mean size (mark 50%); the sign is right in 20, 20 and 20 of 20 (mark 80%). That passes. Scored again afterwards, with each polar cell's own permittivity: 20 changes are off by 24%, 26% and 26% of their mean size; the sign is right in 20, 19 and 20 of 20.", "1/ε with doping or alloying, in rutile, perovskites and MgO, where Al in rutile has only a sign, in r²SCAN+rVV10, PBEsol and the LDA: 7 changes are off by 132%, 122% and 136% of their mean size (mark 50%); the sign is right in 8, 5 and 7 of 10 (mark 80%). That misses. Scored again afterwards, with each polar cell's own permittivity: 7 changes are off by 62%, 72% and 63% of their mean size; the sign is right in 8, 6 and 7 of 10.", "SrTiO₃'s permittivity between ±1 MV/cm at room temperature, from a fit that is probably extrapolated, and which of two directions in rutile a field lowers more, in r²SCAN+rVV10, PBEsol and the LDA: 1 value is off by 39%, 54% and 17%, or with signs 39%, 54% and 17% (mark 30%); the sign is right in 1, 1 and 1 of 1 (mark 100%). That misses.", "Undoped oxides' soft modes at room temperature, in r²SCAN+rVV10, PBEsol and the LDA: 11 values are off by a mean 17%, 27% and 15%, or with signs −14%, −27% and −9% (mark 15%). That misses.", "Undoped oxides' lattice constants at room temperature, in r²SCAN+rVV10, PBEsol and the LDA: 12 values are off by a mean 0.2%, 0.3% and 1.2%, or with signs −0.2%, −0.3% and −1.2% (mark 0.5%). That passes.", "Undoped oxides' optical permittivity, which for the first method is PBEsol's on its structure, in r²SCAN+rVV10, PBEsol and the LDA: 7 values are off by a mean 15%, 16% and 15%, or with signs 15%, 16% and 15% (mark 10%). That misses.", "Undoped oxides' gaps, mostly optical ones, in HSE06, the dielectric-dependent hybrid, r²SCAN+rVV10, PBEsol and the LDA: 18 values are off by a mean 8%, 6%, 29%, 42% and 40%, or with signs −2.6%, 3.0%, −29%, −42% and −40% (mark 10%); 11 changes are off by 38%, 20%, 38%, 48% and 43% of their mean size (mark 50%); the sign is right in 10, 11, 10, 9 and 10 of 11 (mark 80%). That passes.", "Undoped rutile TiO₂ is much too soft here. Its permittivity in r²SCAN+rVV10 is about 270 along a and 440 along c, against a measured 90 and 167 at room temperature, and 115 and 251 at 4 K (Samara and Peercy). So it probably turns polar too readily with strain or dopants. In PBEsol even the stress-free crystal distorts, by its vibration at (½, ½, ¼), which the real one doesn't.", "A ferroelectric cell's permittivity is that of one frozen domain. So a dopant or strain that makes it more polar can lower it here, and yet raise it at room temperature, by bringing the Curie point nearer. No such permittivity has a check against measurements.", "A finer k-mesh moved a soft mode's force constant by up to 0.1 eV/Å² in rutile, anatase and SrTiO₃, which is about 3% of a permittivity of 100, and 30% of one of 1,000. Equivalent axes can differ by as much. Four cases were repeated whole on finer meshes, which moved their gaps by under 1%.", "In the first 63 repeats in Quantum ESPRESSO, with other potentials, PBEsol's 1/ε differed by a median 3%. Soft crystals differed more: KTaO₃'s permittivity was about 330 here and 2,500 there, and BaO's 109 and 75.", "A doped cell is one arrangement, and not an average over them. So the arrangement, and the cell's shape, can decide the sign of a change, and of a trend with the share.", "The learned potential slightly favours polar forms. Of the first 135 cells that were searched again from another seed, two ended lower, by 1 and 4 meV per formula unit. "], "doubts": ["Some of these results are doubtful; see the notes after them."], "static_permittivity_along_a_b_c": {"r²SCAN+rVV10": [64.5, 43.9, 41.6], "PBEsol": [70.9, 43.2, 38.5], "LDA": [59.9, 38.0, 41.4]}, "mean_static_permittivity": {"r²SCAN+rVV10": 50.0, "PBEsol": 50.9, "LDA": 46.4}, "principal_static_permittivities": {"r²SCAN+rVV10": [39.0, 40.8, 70.3], "PBEsol": [37.0, 39.2, 76.4], "LDA": [35.3, 38.7, 65.3]}, "optical_permittivity_along_a_b_c": {"PBEsol on the r²SCAN+rVV10 structure": [6.17, 5.88, 6.43], "PBEsol": [6.14, 5.81, 6.34], "LDA": [6.29, 5.97, 6.54]}, "along a (the most polarisable axis in PBEsol)": {"static_permittivity's_numerical_range": {"r²SCAN+rVV10": [60.9, 69.3], "PBEsol": [65.8, 78.1], "LDA": [56.7, 64.4]}, "permittivity_between_fields_of_±1_MV_per_cm": {"r²SCAN+rVV10": 63.2, "PBEsol": 69.7, "LDA": 58.8}, "polarisation_gained_in_each_field_uC_per_cm2": {"r²SCAN+rVV10": [5.34, 5.67], "PBEsol": [6.07, 6.1], "LDA": [5.09, 5.14]}, "energy_stored_in_each_field_J_per_cm3": {"r²SCAN+rVV10": [2.62, 2.82], "PBEsol": [3.01, 3.02], "LDA": [2.53, 2.55]}}, "soft_mode_along_a_b_c_per_cm": {"r²SCAN+rVV10": [68, 108, 74], "PBEsol": [54, 107, 77], "LDA": [57, 192, 67]}, "its_share_of_the_ions'_permittivity": {"r²SCAN+rVV10": [0.11, 0.17, 0.13], "PBEsol": [0.12, 0.15, 0.08], "LDA": [0.13, 0.12, 0.11]}, "the_cell's_lowest_and_highest_optical_vibration_per_cm": {"PBEsol": [54, 845]}, "gap_eV": {"r²SCAN+rVV10": 2.76, "PBEsol": 2.41, "LDA": 2.4, "HSE06": 3.96, "dielectric-dependent hybrid": 3.87}, "dielectric-dependent_hybrid's_share_of_exact_exchange": 0.162, "space_group": {"r²SCAN+rVV10": "P1, with a polar distortion", "PBEsol": "P1, with a polar distortion", "LDA": "P1, with a polar distortion"}, "a_b_c_A": {"r²SCAN+rVV10": [4.707, 4.503, 3.222], "PBEsol": [4.71, 4.502, 3.227], "LDA": [4.67, 4.438, 3.189]}, "angles_deg": {"r²SCAN+rVV10": [93.0, 94.9, 87.7], "PBEsol": [93.3, 94.9, 87.8], "LDA": [92.9, 94.9, 87.8]}, "volume_per_formula_unit_A3": {"r²SCAN+rVV10": 33.95, "PBEsol": 34.01, "LDA": 32.87}, "mean_polar_shift_of_Ti_along_a_b_c_A": {"r²SCAN+rVV10": [0.158, 0.11, -0.071], "PBEsol": [0.142, 0.123, -0.084], "LDA": [0.144, 0.102, -0.067]}, "polarisation_of_the_ions'_shifts_by_formal_charges_uC_per_cm2": {"r²SCAN+rVV10": 35.3, "PBEsol": 33.8, "LDA": 32.5}, "what_explains_them_in_r²SCAN+rVV10": {"by_element": {"Ti": {"mean_bond_A": 1.912, "shortest_bond_A": 1.743, "coordination": 5.0, "largest_shift_A": 0.98, "mean_PBEsol_born_charge_along_a_b_c_e": [5.74, 5.2, 5.8]}, "La": {"mean_bond_A": 2.461, "shortest_bond_A": 2.287, "coordination": 6.7, "largest_shift_A": 0.87, "mean_PBEsol_born_charge_along_a_b_c_e": [4.07, 4.49, 5.24]}, "O": {"largest_shift_A": 1.04, "mean_PBEsol_born_charge_along_a_b_c_e": [-2.85, -2.65, -2.98]}}, "framework's_bonds": {"ideal": 69, "lost": 3, "new": 6}, "cations_on_the_sites_beside_each_anion_vacancy": ["La Ti Ti"], "valence_edge": {"over_the_mean_potential_at_the_oxygen_cores_eV": 122.47, "elements'_shares": {"O": 0.97}}, "conduction_edge": {"over_the_mean_potential_at_the_oxygen_cores_eV": 125.23, "elements'_shares": {"Ti": 0.94, "O": 0.06}}}, "changes": {"from": "rutile TiO₂, stress-free", "1000 over the mean static permittivity": {"r²SCAN+rVV10": 16.9, "PBEsol": 17.6, "LDA": 17.4, "methods_agree_on_the_sign": "yes"}, "the permittivity between fields of ±1 MV/cm along the most polarisable axis": {"r²SCAN+rVV10": -240.8, "PBEsol": -345.3, "LDA": -213.2, "methods_agree_on_the_sign": "yes"}, "the gap, in eV": {"r²SCAN+rVV10": 0.55, "PBEsol": 0.54, "LDA": 0.56, "HSE06": 0.56, "dielectric-dependent hybrid": 0.87, "methods_agree_on_the_sign": "yes"}}, "r²SCAN+rVV10_structure": {"cell_A": [[4.792, 4.59, -0.328], [4.611, -4.41, -0.086], [0.4, 0.232, -9.654]], "fractional_positions": {"Ti": "0.0556 0.4880 0.8573; 0.9120 0.4700 0.4569; 0.9850 0.4785 0.1587; 0.5652 0.0100 0.8679; 0.6219 0.0475 0.5203; 0.9875 0.9712 0.3013; 0.4941 0.0246 0.1753; 0.0406 0.0019 0.9896; 0.5042 0.5219 0.7026; 0.5272 0.5056 0.0133", "La": "0.0961 0.9421 0.6438; 0.4100 0.5993 0.3620", "O": "0.0438 0.1935 0.8376; 0.0210 0.7917 0.8643; 0.2095 0.5371 0.6883; 0.9119 0.1577 0.4694; 0.0111 0.7514 0.4504; 0.1321 0.4268 0.3124; 0.9739 0.1749 0.1543; 0.0024 0.7810 0.1560; 0.2021 0.4792 0.0072; 0.5141 0.3145 0.8390; 0.7210 0.0022 0.6942; 0.4734 0.2852 0.5391; 0.2725 0.9838 0.3017; 0.6720 0.9681 0.3223; 0.4931 0.3099 0.1591; 0.3221 0.0184 0.9990; 0.7180 0.0119 0.0047; 0.5085 0.7113 0.8459; 0.4509 0.8185 0.5613; 0.4955 0.7175 0.1340; 0.7731 0.5160 0.6316; 0.7609 0.5021 0.3162; 0.8129 0.4865 0.9964"}}, "notes_on_the_results": {"doubts": ["From some starts the learned potential relaxed the rutile cell into another structure, which it put about 52 meV per formula unit lower, so that cell is probably only metastable.", "The rutile cell is partly rebuilt, since its framework has 6 bonds that the ideal phase lacks.", "In r²SCAN+rVV10, PBEsol and the LDA the cell is polar, so its permittivity may be a frozen ferroelectric's, and far from that at room temperature."]}, "run_times": ["a search with the learned potential PET-MAD, 3 runs (35 atoms): 358 to 430 s each on 16 vCPUs (AMD EPYC, Intel Xeon).", "a search with the learned potential PET-MAD, 3 runs (35 atoms): 355 to 554 s each on 32 vCPUs (AMD EPYC).", "PBEsol relaxation in VASP, 16 runs (35 atoms): 342 to 1,239 s each on 32 vCPUs (AMD EPYC, Intel Xeon).", "PBEsol forces on displaced atoms in VASP, 26 runs (35 atoms): 1,263 to 6,153 s each on 32 vCPUs (AMD EPYC, Intel Xeon).", "r²SCAN+rVV10 relaxation in VASP, 7 runs (35 atoms): 700 to 3,026 s each on 32 vCPUs (AMD EPYC, Intel Xeon).", "PBEsol permittivity and Born charges by perturbation theory in VASP, 3 runs (35 atoms): 1,149 to 2,826 s each on 32 vCPUs (AMD EPYC, Intel Xeon).", "r²SCAN+rVV10 forces on displaced atoms in VASP, 24 runs (35 atoms): 856 to 2,013 s each on 32 vCPUs (AMD EPYC, Intel Xeon).", "LDA relaxation in VASP, 4 runs (35 atoms): 378 to 1,251 s each on 32 vCPUs (AMD EPYC, Intel Xeon).", "LDA forces on displaced atoms in VASP, 13 runs (35 atoms): 235 to 2,365 s each on 32 vCPUs (AMD EPYC, Intel Xeon).", "r²SCAN+rVV10 relaxation under constant forces in VASP, 2 runs (35 atoms): 1,080 to 1,102 s each on 32 vCPUs (AMD EPYC, Intel Xeon).", "r²SCAN+rVV10 levels on a fine mesh in VASP (35 atoms): 545 s on 32 vCPUs (Intel Xeon).", "PBEsol relaxation under constant forces in VASP, 2 runs (35 atoms): 292 to 305 s each on 32 vCPUs (Intel Xeon).", "PBEsol levels on a fine mesh in VASP, 4 runs (35 atoms): 384 to 549 s each on 32 vCPUs (AMD EPYC).", "LDA permittivity and Born charges by perturbation theory in VASP (35 atoms): 1,441 s on 32 vCPUs (AMD EPYC).", "LDA relaxation under constant forces in VASP, 2 runs (35 atoms): 383 to 392 s each on 32 vCPUs (AMD EPYC, Intel Xeon).", "LDA levels on a fine mesh in VASP (35 atoms): 404 s on 32 vCPUs (AMD EPYC).", "HSE06 single point in VASP, 3 runs (35 atoms): 645 to 1,545 s each on 32 vCPUs (AMD EPYC, Intel Xeon).", "dielectric-dependent hybrid single point in VASP (35 atoms): 1,439 s on 32 vCPUs (AMD EPYC).", "a relaxation with the learned potential PET-MAD, 3 runs (35 atoms): 45 to 71 s each on 8 vCPUs (AMD EPYC, Intel Xeon)."]}